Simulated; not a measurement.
{"formula": "Sc2IrZn", "space_group": "P4/mmm", "property": "orbital make-up of the electronic states", "method": {"name": "r²SCAN, with Löwdin's projections of the states", "program": "our DFT code", "known_error": "In our tests on 61 crystals, our DFT code and VASP agreed within 0.05 eV on a centre and 1 point on a share nine times in ten, but another choice of orbitals often changes a share by 10 to 60% of itself, and typically moves a centre by 0.1 eV, or by 0.3 for an early metal's d and 0.7 for a metal's p."}, "notes": ["Our DFT code projects the states on free atoms' orbitals, made orthogonal by Löwdin's method, and our own script averages over energy, so counts and shares are approximate.", "A shell's centre is the mean energy of the middle 80% of its filled states, over all its element's atoms, and its marks are the means around their 10% and 90% points. Its count includes its share of the bonds, so a formally empty shell has one too.", "In our tests against measurement (in arXiv:1505.05245 and arXiv:2007.11150), r²SCAN put the d states of Zn and Cd 1.6 to 3.2 eV too high.", "Energies are from the Fermi level, and states are counted down to −12 eV, or −17 for Sc 3d and Zn 3d. A shell may have gaps between its marks, so its centre is a mean and needn't be a level. Weight in a distant band can pull a mark far out, and the centre too.", "Densities of states are of both spins, and are converged to about 5%, except beside narrow peaks and in dips. Those at the Fermi level are averaged over about 0.1 eV, so beside a steep edge they take in its tail.", "The rest of the states lies in shells that aren't named, such as most elements' outer s, or in no orbital, as between the atoms. Most metals' empty p shells aren't projected on, so their neighbours' counts and shares take in part of that weight.", "The d shell of Sc is wide enough to take in part of the neighbours' states, so its weight in the filled states and at the Fermi level can be too high.", "These states are calculated without spin–orbit coupling, which would split Ir 5d."], "caution": "The crystal's structure or ground state is in some doubt; see the notes after the results.", "structure": {"cell": {"a": 4.639, "c": 3.215}, "sites": [["Sc", "2e", 0, 0.5, 0.5], ["Ir", "1a", 0, 0, 0], ["Zn", "1c", 0.5, 0.5, 0]], "relaxed_in": "r²SCAN", "starting_structure": "a calculated one from the Open Quantum Materials Database"}, "values": {"filled_shells": {"Sc 3d": {"electrons_per_atom": 2.0, "centre_eV": -2.19, "lower_mark_eV": -4.6, "upper_mark_eV": -0.3}, "Ir 5d": {"electrons_per_atom": 8.1, "centre_eV": -2.82, "lower_mark_eV": -3.9, "upper_mark_eV": -1.8}, "Zn 3d": {"electrons_per_atom": 9.9, "centre_eV": -7.39, "lower_mark_eV": -7.5, "upper_mark_eV": -7.3}}, "states_at_the_fermi_level_per_eV_per_atom": 0.54, "mean_states_per_eV_per_atom_in_ranges_from_the_fermi_level": {"−1.5 to 0 eV": 0.52, "−0.3 to 0 eV": 0.58, "0 to 0.3 eV": 0.51, "0 to 1.5 eV": 0.55}, "shares_at_the_fermi_level_percent": {"Sc 3d": 62, "Ir 5d": 7, "Zn 3d": 1, "the rest": 31}, "states_at_the_fermi_level_per_eV_per_atom_of_its_element": {"Sc 3d": 0.66, "Ir 5d": 0.15, "Zn 3d": 0.02}}, "ground_state": {"method": "r²SCAN", "program": "our DFT code", "energy_above_hull_meV_per_atom": 19, "magnetic_order": "none"}, "notes_on_the_results": {"notes": ["Within 1.5 eV of the Fermi level the density of states, per eV and atom and averaged over about 0.1 eV, is highest (1.22) at the upper end of that range. Within 1.5 eV of the Fermi level it is lowest (0.30) at the lower end of that range.", "The remaining notes are on the crystal's structure and ground state.", "Another structure of this formula, one from the Materials Project in space group Fm-3m, lies 13 meV per atom below the crystal."]}, "run_times": {"this_property": ["Our DFT code, r²SCAN single point with density of states (4 atoms, 704 k-points, 3,920-point k-mesh for the density of states): 32 s on 4 vCPUs (Intel Xeon)."]}}